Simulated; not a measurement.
{"formula": "MoMn8Ru3", "space_group": "P3m1", "property": "orbital make-up of the electronic states", "method": {"name": "r²SCAN, with Löwdin's projections of the states", "program": "our DFT code", "known_error": "In our tests on 61 crystals, our DFT code and VASP agreed within 0.05 eV on a centre and 1 point on a share nine times in ten, but another choice of orbitals often changes a share by 10 to 60% of itself, and typically moves a centre by 0.1 eV, or by 0.3 for an early metal's d and 0.7 for a metal's p."}, "notes": ["Our DFT code projects the states on free atoms' orbitals, made orthogonal by Löwdin's method, and our own script averages over energy, so counts and shares are approximate.", "A shell's centre is the mean energy of the middle 80% of its filled states, over all its element's atoms, and its marks are the means around their 10% and 90% points. Its count includes its share of the bonds, so a formally empty shell has one too.", "Energies are from the Fermi level, and states are counted down to −12 eV, or −17 for Mo 4d. A shell may have gaps between its marks, so its centre is a mean and needn't be a level. Weight in a distant band can pull a mark far out, and the centre too.", "Densities of states are of both spins, and are converged to about 5%, except beside narrow peaks and in dips. Those at the Fermi level are averaged over about 0.1 eV, so beside a steep edge they take in its tail.", "The rest of the states lies in shells that aren't named, such as most elements' outer s, or in no orbital, as between the atoms. Most metals' empty p shells aren't projected on, so their neighbours' counts and shares take in part of that weight.", "The remaining notes are on the crystal's structure and ground state.", "A non-collinear magnetic order, of which none was calculated, may be lower.", "r²SCAN can give a metal moments that are too large, or that the real one lacks, and can choose the wrong order."], "caution": "The crystal's structure or ground state is in some doubt; see the notes after the results.", "structure": {"cell": {"a": 4.793, "c": 7.778}, "sites": [["Mo", "1a", 0, 0, 0], ["Mn", "1b", "1/3", "2/3", 0.0697], ["Mn", "1b", "1/3", "2/3", 0.57], ["Mn", "3d", 0.1599, 0.8401, 0.3208], ["Mn", "3d", 0.5072, 0.4928, 0.8171], ["Ru", "1a", 0, 0, 0.6422], ["Ru", "1c", "2/3", "1/3", 0.1371], ["Ru", "1c", "2/3", "1/3", 0.4988]], "relaxed_in": "r²SCAN", "starting_structure": "a calculated one from the Alexandria database"}, "values": {"filled_shells": {"Mo 4d": {"electrons_per_atom": 5.4, "centre_eV": -2.44, "lower_mark_eV": -4.8, "upper_mark_eV": -0.5}, "Mn 3d": {"electrons_per_atom": 5.7, "centre_eV": -2.85, "lower_mark_eV": -4.7, "upper_mark_eV": -0.8}, "Ru 4d": {"electrons_per_atom": 7.4, "centre_eV": -2.65, "lower_mark_eV": -4.8, "upper_mark_eV": -0.8}}, "states_at_the_fermi_level_per_eV_per_atom": 0.81, "mean_states_per_eV_per_atom_in_ranges_from_the_fermi_level": {"−1.5 to 0 eV": 1.06, "−0.3 to 0 eV": 0.77, "0 to 0.3 eV": 0.79, "0 to 1.5 eV": 0.97}, "shares_at_the_fermi_level_percent": {"Mn 3d": 53, "Ru 4d": 26, "Mo 4d": 12, "the rest": 9}, "states_at_the_fermi_level_per_eV_per_atom_of_its_element": {"Mo 4d": 1.2, "Mn 3d": 0.64, "Ru 4d": 0.85}}, "ground_state": {"method": "r²SCAN", "program": "our DFT code", "energy_above_hull_meV_per_atom": 217, "magnetic_order": "antiferromagnetic"}, "notes_on_the_results": {"notes": ["Within 1.5 eV of the Fermi level the density of states, per eV and atom and averaged over about 0.1 eV, is highest (1.48) at −1.30 eV. Within 1.5 eV of the Fermi level it is lowest (0.75) at −0.20 eV.", "The remaining notes are on the crystal's structure and ground state.", "In its magnetic order, a distortion strains the crystal by up to 0.8% and shifts atoms by up to 0.07 Å, which is averaged out in the structure that is given."]}, "run_times": {"this_property": ["Our DFT code, r²SCAN single point with density of states (24 atoms, 200 k-points, 1,008-point k-mesh for the density of states, spin-polarised): 22 min on 16 vCPUs (Intel Xeon)."]}}